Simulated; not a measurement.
{"formula": "NaLiCu2O4", "space_group": "Cm", "property": "spin–orbit splittings at the band edges", "method": {"name": "r²SCAN with spin–orbit coupling", "program": "dft", "known_error": "In our tests on 11 semiconductors with no atom heavier than tellurium, r²SCAN's split-off energies were typically 5% under the measured ones (in Carrier and Wei, arXiv:cond-mat/0403409), while its gaps are usually too narrow, and its spin splittings have had only one test against measurement (Sakano et al., arXiv:1205.3005)."}, "notes": ["The bands, and so the gap, were made self-consistent with spin–orbit coupling, with no atom moved.", "Coordinates of k are in the reciprocal axes of the conventional cell."], "caution": "The crystal's structure or ground state is in some doubt; see the notes after the results.", "values": {"r²SCAN_gap_without_the_coupling_eV": 0.35, "r²SCAN_gap_with_the_coupling_eV": 0.35, "valence_top_at": "near k = (0.01, 0.49, −0.01)", "conduction_bottom_at": "near k = (0.99, 0.28, −0.49)", "valence_spin_splitting_meV": 6, "conduction_spin_splitting_meV": 3}, "structure": {"cell": {"a": 10.227, "b": 2.712, "c": 7.796, "beta": 124.18}, "sites": [["Na", "2a", 0, 0, 0], ["Li", "2a", 0.3003, 0, 0.5597], ["Cu", "2a", 0.134, 0, 0.729], ["Cu", "2a", 0.8361, 0, 0.2207], ["O", "2a", 0.2578, 0, 0.2933], ["O", "2a", 0.4024, 0, 0.1334], ["O", "2a", 0.5353, 0, 0.7724], ["O", "2a", 0.7309, 0, 0.6813]], "relaxed_in": "r²SCAN", "starting_structure": "a calculated one, made by putting other elements into a structure from the Materials Project or the Crystallography Open Database and relaxing it with the learned potential PET-OMat"}, "ground_state": {"method": "r²SCAN", "program": "dft", "energy_above_hull_meV_per_atom": 45, "magnetic_order": "none"}, "notes_on_the_results": {"notes": ["Without the coupling, neither edge is a threefold level that lies clear of the other bands, so no split-off energy is given.", "Spins at the valence edge: the band's two branches lie 5.6 meV apart. The edge is a valley away from the k-points at which time reversal makes them meet, so it has no linear coefficient.", "Spins at the conduction edge: the band's two branches lie 3.1 meV apart. The edge is a valley away from the k-points at which time reversal makes them meet, so it has no linear coefficient.", "The remaining notes are on the crystal's structure and ground state.", "In r²SCAN, a gap as narrow as this crystal's is often half the real one, or less."]}, "run_times": {"this_property": ["r²SCAN+SOC single point with band energies (8 atoms, 180 k-points, with a search for the band edges over many further k-points): 17 s on 16 vCPUs (Intel Xeon)."]}}